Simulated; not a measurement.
{"formula": "La3Zn2Ge4", "space_group": "C2/m", "property": "orbital make-up of the electronic states", "method": {"name": "r²SCAN, with Löwdin's projections of the states", "program": "our DFT code", "known_error": "In our tests on 61 crystals, our DFT code and VASP agreed within 0.05 eV on a centre and 1 point on a share nine times in ten, but another choice of orbitals often changes a share by 10 to 60% of itself, and typically moves a centre by 0.1 eV, or by 0.3 for an early metal's d and 0.7 for a metal's p."}, "notes": ["Our DFT code projects the states on free atoms' orbitals, made orthogonal by Löwdin's method, and our own script averages over energy, so counts and shares are approximate.", "A shell's centre is the mean energy of the middle 80% of its filled states, over all its element's atoms, and its marks are the means around their 10% and 90% points. Its count includes its share of the bonds, so a formally empty shell has one too.", "In our tests against measurement (in arXiv:1505.05245 and arXiv:2007.11150), r²SCAN put the d states of Zn and Cd 1.6 to 3.2 eV too high.", "Energies are from the Fermi level, and states are counted down to −12 eV, or −17 for La 5d, Zn 3d, Ge 4s and Ge 4p. A shell may have gaps between its marks, so its centre is a mean and needn't be a level. Weight in a distant band can pull a mark far out, and the centre too.", "Densities of states are of both spins, and are converged to about 5%, except beside narrow peaks and in dips. Those at the Fermi level are averaged over about 0.1 eV, so beside a steep edge they take in its tail.", "The rest of the states lies in shells that aren't named, such as most elements' outer s, or in no orbital, as between the atoms. Most metals' empty p shells aren't projected on, so their neighbours' counts and shares take in part of that weight.", "The d shell of La is wide enough to take in part of the neighbours' states, so its weight in the filled states and at the Fermi level can be too high.", "The f shell of La is empty in the free atom, so its count is mixed in from other states, and its weight in the filled states and at the Fermi level depends much on the projection."], "structure": {"cell": {"a": 11.495, "b": 4.271, "c": 8.542, "beta": 98.54}, "sites": [["La", "2a", 0, 0, 0], ["La", "4i", 0.3354, 0, 0.3296], ["Zn", "4i", 0.3927, 0, 0.7222], ["Ge", "4i", 0.0629, 0, 0.3912], ["Ge", "4i", 0.2832, 0, 0.9436]], "relaxed_in": "r²SCAN", "starting_structure": "a calculated one from the Alexandria database"}, "values": {"filled_shells": {"La 5d": {"electrons_per_atom": 2.3, "centre_eV": -2.1, "lower_mark_eV": -7.6, "upper_mark_eV": -0.3}, "La 4f": {"electrons_per_atom": 0.1, "centre_eV": -1.87, "lower_mark_eV": -6.0, "upper_mark_eV": -0.2}, "Zn 3d": {"electrons_per_atom": 9.9, "centre_eV": -7.85, "lower_mark_eV": -8.3, "upper_mark_eV": -7.5}, "Ge 4s": {"electrons_per_atom": 1.4, "centre_eV": -9.02, "lower_mark_eV": -10.8, "upper_mark_eV": -4.8}, "Ge 4p": {"electrons_per_atom": 3.1, "centre_eV": -2.95, "lower_mark_eV": -6.7, "upper_mark_eV": -1.2}}, "states_at_the_fermi_level_per_eV_per_atom": 0.37, "mean_states_per_eV_per_atom_in_ranges_from_the_fermi_level": {"−1.5 to 0 eV": 0.47, "−0.3 to 0 eV": 0.44, "0 to 0.3 eV": 0.32, "0 to 1.5 eV": 0.53}, "shares_at_the_fermi_level_percent": {"La 5d": 65, "Ge 4p": 14, "La 4f": 7, "Ge 4s": 3, "Zn 3d": 1, "the rest": 11}, "states_at_the_fermi_level_per_eV_per_atom_of_its_element": {"La 5d": 0.71, "La 4f": 0.077, "Zn 3d": 0.009, "Ge 4s": 0.025, "Ge 4p": 0.11}}, "ground_state": {"method": "r²SCAN", "program": "our DFT code", "energy_above_hull_meV_per_atom": 0, "magnetic_order": "none"}, "notes_on_the_results": {"notes": ["Within 1.5 eV of the Fermi level the density of states, per eV and atom and averaged over about 0.1 eV, is highest (0.92) at +1.05 eV. Within 1.5 eV of the Fermi level it is lowest (0.19) at +0.40 eV."]}, "run_times": {"this_property": ["Our DFT code, r²SCAN single point with density of states (9 atoms, 405 k-points, 2,312-point k-mesh for the density of states): 54 s on 16 vCPUs (AMD EPYC)."]}}